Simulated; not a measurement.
{"formula": "C28H36O2S4Si2", "space_group": "P-1", "property": "refractive index and optical absorption", "method": {"name": "r²SCAN+rVV10 by independent particles, moved to HSE06's gap, without excitons, local fields, phonons or spin–orbit coupling", "program": "dft", "known_error": "In our tests on three crystals of molecules or rare-gas atoms the refractive index was 6 to 9% too high, partly because their relaxed cells are denser than the measured ones."}, "notes": ["Local fields, which are strong in a molecule or a molecular ion, would lower the index most along its bonds, and can halve the birefringence, though they hardly changed a carbonate's.", "The onsets rest on HSE06's gap, which is too narrow in such crystals, and leave out excitons, which lower a real edge and so take back much of that error, or reverse it. In our two tests, that gap lay 0.3 and 0.4 eV above the measured edge of absorption."], "caution": "Some of these results are doubtful; see the notes after them.", "values": {"refractive_index_at_long_wavelengths": 2.71, "electronic_permittivity": 7.33, "refractive_index_at_589_nm": 1.68, "refractive_index_at_589_nm_by_polarisation": {"at 43° from c": 1.29, "at 47° from c": 1.53, "at 12° from b": 2.13}, "birefringence_at_long_wavelengths": 2.016, "birefringence_at_589_nm": 0.844, "abbe_number": null, "onset_of_direct_absorption_at_1_per_μm_eV": 0.67, "onset_above_band_gap_eV": 0.0, "onset_of_direct_absorption_at_10_per_μm_eV": 0.68, "direct_absorption_at_589_nm_per_μm": 2.5, "efficiency_of_an_ideal_solar_cell_0.5_μm_thick_by_direct_absorption_percent": 21.7}, "structure": {"cell": {"a": 6.325, "b": 7.013, "c": 16.486, "alpha": 82.7, "beta": 85.4, "gamma": 77.36}, "sites": [["H", "2i", -0.0332, 0.1483, 0.1465], ["H", "2i", -0.0259, 0.6021, 0.0576], ["H", "2i", 0.0087, 0.8405, 0.0185], ["H", "2i", 0.0417, 0.5225, 0.7295], ["H", "2i", 0.2488, 0.8964, 0.7844], ["H", "2i", 0.2334, 0.9619, 0.885], ["H", "2i", 0.2071, 0.4371, 0.8133], ["H", "2i", 0.1937, 0.2526, 0.5226], ["H", "2i", 0.2028, 0.6324, -0.0074], ["H", "2i", 0.2034, 0.5398, 0.3647], ["H", "2i", 0.2748, 0.3353, 0.7196], ["H", "2i", 0.2378, 0.3874, 0.1561], ["H", "2i", 0.3088, 0.9824, 0.0706], ["H", "2i", 0.4666, 0.4352, 0.0951], ["H", "2i", 0.4356, 0.4821, 0.1987], ["H", "2i", 0.4955, 0.7752, 0.039], ["H", "2i", 0.4975, 0.6238, 0.4488], ["H", "2i", 0.4907, 0.8338, 0.1405], ["Si", "2i", 0.0265, 0.7956, 0.2024], ["C", "2i", 0.0867, 0.9751, 0.5258], ["C", "2i", 0.1374, 0.9563, 0.8335], ["C", "2i", 0.094, 0.6938, 0.0425], ["C", "2i", 0.1401, 0.3912, 0.7617], ["C", "2i", 0.1487, 0.7729, 0.5679], ["C", "2i", 0.219, 0.0982, 0.5452], ["C", "2i", 0.1881, 0.8193, 0.2896], ["C", "2i", 0.2253, 0.6989, 0.1161], ["C", "2i", 0.262, 0.6751, 0.3526], ["C", "2i", 0.3475, 0.4895, 0.1435], ["C", "2i", 0.3805, 0.0079, 0.5972], ["C", "2i", 0.3885, 0.8306, 0.0905], ["C", "2i", 0.4177, 0.7201, 0.3987], ["C", "2i", 0.4646, 0.9033, 0.3727], ["O", "2i", 0.0696, 0.6316, 0.5655], ["S", "2i", 0.3084, 0.0162, 0.2913], ["S", "2i", 0.3797, 0.7605, 0.628]], "relaxed_in": "r²SCAN+rVV10", "starting_structure": "a measured one from the Crystallography Open Database"}, "ground_state": {"method": "r²SCAN+rVV10", "program": "dft", "energy_above_hull_meV_per_atom": 198, "magnetic_order": "none"}, "notes_on_the_results": {"notes": ["Every transition is moved up by 0.29 eV, which makes the least direct gap 0.67 eV, as in HSE06. That is also its band gap.", "The transition across r²SCAN+rVV10's least direct gap, at Γ, is weak: its Kane energy 2|p|²/m is 0.83 eV, as a mean over polarisations. The first transition at that point whose mean Kane energy is 1 eV or more lies 2.25 eV higher. But absorption is strong just above that gap, so the transition across the least direct gap doesn't describe the edge.", "Some polarisation reaches 1 per μm at 0.67 eV, and at 2.76 eV all of them do, a spread of 2.09 eV. The first polarisation lies at 10° from a and the last at 34° from c, 71° apart.", "Up to 8 eV, the mean ε₂, smoothed by 0.1 eV, has 6 peaks, of which the lowest in energy and the most prominent are 12 at 0.7 eV, 2.9 at 1.7 eV, 2.0 at 2.8 eV and 1.9 at 5.4 eV.", "Light of 589 nm lies above the direct gap, so the index there is the real part of a complex one, which we haven't tested and which can change fast with the wavelength. The mean index rises by 0.6423 from 656 to 486 nm, for an Abbe number of 1.1, which doesn't count, since the crystal absorbs at or near those wavelengths.", "Sunlight (AM1.5G) offers 61.1 mA/cm² above the band gap of 0.67 eV, of which a film 500 nm thick on a mirror, with no reflection at its front, absorbs 59.3. With only the radiative loss of a perfect absorber with that gap, a film's efficiency would be 21.7%.", "The remaining notes are on the crystal's structure and ground state.", "In r²SCAN+rVV10, a gap as narrow as this crystal's is often half the real one, or less."]}, "run_times": {"this_property": ["HSE06 single point with band energies (72 atoms, 18 k-points, bands at 9 k-points): 79 s on 32 vCPUs (Intel Xeon).", "r²SCAN+rVV10 single point with independent-particle optics (72 atoms, 50 k-points, 268 bands, k·p interpolation between the k-points): 93 s on 16 vCPUs (Intel Xeon).", "r²SCAN+rVV10 single point with independent-particle optics (72 atoms, 50 k-points, 1 k-point for the optics, 79 empty bands): 94 s on 16 vCPUs (Intel Xeon).", "Together these used 92 vCPU-minutes."]}}